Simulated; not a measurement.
{"formula": "Na3PaO4", "space_group": "Fmmm", "property": "relaxed structure and formation energy", "method": {"name": "r²SCAN", "program": "dft", "known_error": "On compounds of Pa to Cm in our tests, with or without rVV10, it missed over 50 measured formation enthalpies by 0.07 to 0.08 eV per atom and 147 volumes by 2.2% on average. Its competing phases and elements may have used any of our builds. Put on one zero, their energies agreed within 0.13 meV per atom in nine of ten, but about one magnetic run in fifty ended in another state."}, "notes": ["A learned potential took the relaxation's first steps, and DFT finished it. No distortion of lower symmetry was looked for, except any that an order of spins or orbitals brings, so the crystal may be unstable against one.", "The values with spin–orbit coupling rest on a further run, with no atom moved. All the others leave it out. With Pa to Cm we haven't tested the coupling's effect on the formation energy against measurement, and it can differ much between functionals and between programs.", "The hull is built from a list of measured and predicted phases of these elements, in the same method. Most of those were relaxed by a learned potential and then loosely by DFT, which in a few left the potential's cell as it was.", "In our tests the cohesive energies of Th to Cm missed by up to 1 eV per atom.", "A label such as Na1 counts that element's sites, in the structure's order.", "The formation energy is relative to bcc Na, tetragonal Pa and O₂ molecules.", "Few compounds of Pa have been made, so a missing competing phase is likelier than usual.", "Protactinium has no stable isotope, so this crystal is radioactive.", "Where empty 5f levels set the gap, that in r²SCAN can be far narrower than a hybrid functional's, and we haven't tested it against measurement.", "With spin–orbit coupling a gap in r²SCAN is usually too narrow, so it needn't be nearer the real one than the gap without."], "values": {"formation_energy_eV_per_atom": -2.733, "energy_above_hull_meV_per_atom": 0, "cohesive_energy_eV_per_atom": 5.35, "band_gap_eV": 3.38, "gap_is_direct": false, "least_direct_gap_eV": 3.44, "density_g_per_cm3": 5.59, "volume_Å3_per_atom": 13.52, "magnetic_order": "none", "formation_energy_with_spin_orbit_eV_per_atom": -2.744, "band_gap_with_spin_orbit_eV": 3.18, "least_direct_gap_with_spin_orbit_eV": 3.22, "dimensions_of_bonding": 3, "is_polar": false, "nearest_neighbours_Å": {"Pa–O": 2.04, "Na–O": 2.38}, "neighbours": {"Na1": "6 O (2 at 2.40 and 4 at 2.43 Å) [NaO₆ octahedron, angles 78 to 102°]", "Na2": "6 O (4 at 2.38 and 2 at 2.39 Å) [NaO₆ octahedron, angles 81 to 99°]", "Na3": "6 O (2 at 2.45, 2 at 2.47 and 2 at 2.75 Å) [NaO₆ octahedron, uneven bonds, angles 85 to 102°]", "Pa": "6 O (2 at 2.04, 2 at 2.30 and 2 at 2.31 Å, the nearest two 176° apart) [PaO₆ octahedron, uneven bonds, angles 78 to 94°]", "O1": "2 Pa at 2.31 Å and 4 Na (2 at 2.39 and 2 at 2.47 Å)", "O2": "2 Pa at 2.30 Å and 4 Na (2 at 2.40 and 2 at 2.45 Å)", "O3": "1 Pa at 2.04 Å and 5 Na (2 at 2.38, 2 at 2.43 and 1 at 2.75 Å)"}, "shortest_distances_of_other_pairs_Å": {"Na–Na": 3.1, "Na–Pa": 3.32, "Pa–Pa": 3.57}, "lowest_mixture_of_other_formulas": [{"formula": "Na5PaO5", "space_group": "C2/m", "share_of_atoms": 0.688, "formation_energy_eV_per_atom": -2.406, "structure_is_from": "Alexandria"}, {"formula": "NaPaO3", "space_group": "Pnma", "share_of_atoms": 0.312, "formation_energy_eV_per_atom": -3.308, "structure_is_by_analogy": true}], "energy_above_that_mixture_meV_per_atom": -45}, "structure": {"cell": {"a": 6.709, "b": 9.566, "c": 13.48}, "sites": [["Na", "8e", 0.25, 0.25, 0], ["Na", "8f", 0.25, 0.25, 0.25], ["Na", "8i", 0, 0, 0.1151], ["Pa", "8i", 0, 0, 0.3674], ["O", "8d", 0.25, 0, 0.25], ["O", "8g", 0.2831, 0, 0], ["O", "16m", 0, 0.2128, 0.3726]], "relaxed_in": "r²SCAN", "before_relaxation": {"source": "a guess, made by putting other elements into another crystal's structure, and relaxing or resizing it with learned potentials", "space_group": "Fmmm", "cell": {"a": 6.675, "b": 9.646, "c": 13.383}, "sites": [["Na", "8e", 0.25, 0.25, 0], ["Na", "8f", 0.25, 0.25, 0.25], ["Na", "8i", 0, 0, 0.1146], ["Pa", "8i", 0, 0, 0.3673], ["O", "8d", 0.25, 0, 0.25], ["O", "8g", 0.2817, 0, 0], ["O", "16m", 0, 0.2117, 0.3724]]}}, "notes_on_the_results": {"notes": ["Through their 6 O, Na1 and Na2 each share edges with 8 Na and 4 Pa, and corners with 6 Na (Na–O–Na 163 to 180°). Through its 6 O, Na3 shares edges with 9 Na and 3 Pa, and corners with 2 Na (Na–O–Na 180°) and 4 Pa. Through its 6 O, Pa shares edges with 11 Na and 1 Pa, and corners with 4 Na and 2 Pa (Pa–O–Pa 180°).", "Another structure of this formula, one built by analogy with a form of Na₃UO₄, in space group Cmmm, lies 21 meV per atom above the crystal.", "The relaxed crystal is itself among the listed phases, one built by analogy with a form of Na₃NpO₄.", "No moments survive from a start with parallel spins.", "The band gap is indirect, from the zone-boundary point k = (0, 1, 0) to the zone-boundary point k = (0, 1, 1). The least direct gap lies at the zone-boundary point k = (0, 1, 0). Here k is in the reciprocal axes of the conventional cell."]}, "run_times": {"relaxation_and_ground_state": ["The learned potential PET-MAD, first guess at the structure, which DFT may not use (16 atoms): 16 s on 4 vCPUs (AMD EPYC).", "r²SCAN single point, 3 runs (16 atoms): from 6 s (32 k-points) to 13 s (189 k-points) on 4 vCPUs (AMD EPYC), summing to 28 s.", "r²SCAN relaxation (16 atoms, 45 k-points, 6 steps): 12 s on 4 vCPUs (AMD EPYC).", "r²SCAN single point with band energies (16 atoms, 45 k-points, bands at 74 k-points): 9 s on 16 vCPUs (Intel Xeon).", "r²SCAN single point with band energies, 2 runs (16 atoms, 45 k-points): 7 s (bands at 10 k-points) and 11 s (bands at 33 k-points) on 4 vCPUs (AMD EPYC).", "r²SCAN+SOC single point with band energies, 2 runs (16 atoms, 32 k-points): 8 s (bands at 11 k-points) and 15 s (with a search for the band edges over many further k-points) on 16 vCPUs (Intel Xeon).", "Together these used 13 vCPU-minutes."]}}